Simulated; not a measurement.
{"material": "amorphous Zn₅₅Si₂₆Sn₁₉ oxide", "family": "amorphous oxide semiconductors", "design": {"base": "Zn", "second": "Sn", "second_percent": 19, "third": "Si", "third_percent": 26, "fourth": null, "fourth_percent": 0}, "nominal_atomic_percent": {"O": 59.18, "Si": 10.61, "Sn": 7.76, "Zn": 22.45}, "method": "One cell of this glass, which learned potentials quenched from the melt and DFT then relaxed. One cell's values scatter about the glass's. Springs kept the hot anions from pairing. So fast a quench leaves more disorder than a real glass has, and the composition may really crystallise or unmix. VASP then calculated the cells in r²SCAN+rVV10 at one k-point, without spin. A cell counts as relaxed if no force is over 0.15 eV/Å. A learned potential proposes how the ions follow a strain or a field, and directions in which it slides are pinned. That can leave one cell's modulus a fifth too high. The moduli are Voigt's averages, an upper bound. Neighbours are counted within 1.32 times the cation's usual distance to its three nearest anions, and their means are over the cations. The mean bond length averages each kind of bond's median. The formation energy is from the elements' crystals and molecules, whose runs had their own cutoff and k-meshes, with no correction. The electrons' responses are plain r²SCAN's. ε∞ is from our DFT code, by perturbation theory on a 3×3×3 mesh, with the cells as VASP had relaxed them. The ions' part of κ is VASP's, with Born charges from a finite field at one k-point. The spectrum is VASP's, of independent electrons on a 3×3×3 mesh, with the empty bands raised by HSE06's shift. Tauc's line is fitted where α is 30,000 to 200,000 per cm, and no gap is given where it ends well below the cells' lowest transitions. The index is at 633 nm, from our DFT code's ε∞, with that spectrum's dispersion.", "check_against_measurements": {"summary": "Against measurements on dense films and bulk glasses of oxides and oxynitrides, this method's mean error, and its root-mean-square error in a change, were: density 1% low and 5% (45 cases); Young's modulus 18% low and 21% (29 cases); index 1% high and 3% (34 cases); dielectric constant κ 3% low and 37% (76 cases); Tauc gap 13% low and 23% (31 cases, and 1 with no value). Over amorphous materials of all sorts, they were 1% high and 2% for 50 bond lengths, and 1% high and 13% for 53 coordination numbers. No formation energy or thermal conductivity was compared. Those cases had ε∞ from VASP's finite field at one k-point, so the index and κ with our DFT code's ε∞ haven't been compared with measurements.", "properties": {"density": {"bar": "met", "least_change_taken_as_resolved": "12%"}, "Young's modulus": {"bar": "missed, with an error in a change of 21% (23% among films), against a bar of 11% and 64% for predicting no change", "least_change_taken_as_resolved": "26%"}, "refractive index": {"bar": "missed, with an error in a change of 4.1% among films, against a bar of 3.5% and 19% for predicting no change", "least_change_taken_as_resolved": "7%"}, "dielectric constant κ": {"bar": "missed, with an error in a change of 37% (45% among films), against a bar of 15% and 90% for predicting no change", "least_change_taken_as_resolved": "57%"}, "mean bond length": {"bar": "missed, with an error in a change of 2.7% among films, against a bar of 2% and 22% for predicting no change", "least_change_taken_as_resolved": "4%"}, "mean coordination number": {"bar": "missed, with an error in a change of 13% (15% among films), against a bar of 10% and 69% for predicting no change", "least_change_taken_as_resolved": "17%"}}}, "atoms_in_the_cell": {"O": 61, "Si": 11, "Sn": 8, "Zn": 23}, "density_g_per_cm3": 4.561, "youngs_modulus_gpa": 82.095, "mean_coordination": 4.357, "mean_bond_length_angstrom": 1.904, "formation_energy_ev_per_atom": -2.041, "static_dielectric_constant": 8.86, "refractive_index": 1.835, "bulk_modulus_gpa": 80.203, "shear_modulus_gpa": 30.877, "electronic_dielectric_constant": 3.264, "hse06_gap_between_levels_at_gamma_ev": 3.158, "failures": [], "structure_from_the_learned_potential": {"cubic_cell_side_angstrom": 11.113, "positions_angstrom": {"O": [[2.349, 7.203, 3.781], [6.276, 4.142, 3.246], [4.707, 9.581, 8.65], [9.122, 9.907, 6.743], [4.72, 2.448, 1.141], [3.021, 7.42, 6.727], [0.723, 9.409, 2.926], [0.347, 3.665, 2.948], [1.025, 9.191, 0.364], [7.553, 2.498, 0.616], [7.484, 8.086, 6.443], [11.082, 9.124, 8.906], [9.669, 6.65, 8.341], [3.14, 4.989, 9.773], [2.166, 2.79, 0.746], [3.713, 2.41, 3.833], [7.458, 9.868, 4.478], [10.184, 4.737, 6.548], [2.047, 6.738, 1.1], [0.219, 0.28, 7.042], [7.874, 0.1, 10.028], [2.978, 0.824, 6.756], [4.986, 6.157, 8.172], [4.896, 9.631, 5.842], [9.401, 7.85, 0.202], [9.946, 2.708, 0.013], [9.577, 0.779, 5.125], [3.213, 4.911, 2.831], [0.118, 5.268, 11.014], [5.706, 4.33, 9.925], [6.388, 8.357, 1.009], [8.95, 4.675, 1.553], [4.028, 1.241, 10.255], [1.914, 10.73, 9.553], [7.499, 4.64, 6.806], [8.416, 4.641, 10.123], [3.866, 9.087, 0.544], [4.419, 7.031, 2.152], [6.552, 0.023, 7.599], [9.612, 8.551, 4.586], [8.945, 1.168, 7.78], [3.783, 9.584, 3.415], [9.527, 1.298, 2.492], [1.62, 9.22, 5.545], [7.618, 8.521, 9.217], [1.207, 1.672, 4.591], [3.159, 3.991, 6.553], [4.988, 6.603, 5.086], [8.962, 3.407, 4.663], [10.624, 0.035, 10.636], [2.896, 0.433, 1.452], [0.925, 5.566, 8.333], [2.275, 7.848, 9.306], [10.847, 6.854, 2.831], [6.87, 2.26, 8.932], [0.205, 7.126, 6.322], [4.812, 6.797, 10.663], [1.155, 2.682, 8.942], [8.305, 5.84, 4.772], [8.429, 10.361, 1.384], [6.389, 0.774, 3.344]], "Si": [[4.9, 7.837, 0.785], [2.876, 6.418, 2.417], [7.543, 0.858, 8.565], [4.697, 5.512, 9.649], [8.764, 4.61, 5.764], [8.644, 3.69, 0.297], [8.401, 9.047, 5.484], [0.566, 10.039, 10.132], [3.346, 1.696, 0.554], [9.784, 0.329, 6.673], [10.796, 5.994, 7.383]], "Sn": [[1.651, 6.272, 10.24], [2.406, 9.712, 1.883], [7.865, 9.125, 11.059], [5.445, 2.393, 2.958], [10.504, 2.23, 3.976], [0.36, 7.955, 4.391], [3.546, 8.387, 5.064], [9.119, 0.909, 0.48]], "Zn": [[2.205, 3.173, 2.778], [1.474, 0.018, 5.531], [3.894, 5.675, 6.512], [10.731, 8.318, 1.526], [7.244, 4.15, 8.63], [5.78, 2.445, 10.536], [3.989, 7.867, 8.402], [4.966, 5.423, 3.604], [6.463, 9.173, 7.789], [0.658, 3.133, 10.679], [10.886, 5.186, 1.929], [6.751, 6.397, 5.934], [3.748, 10.393, 10.086], [2.909, 2.399, 5.578], [9.336, 8.579, 8.337], [8.108, 4.733, 3.206], [2.154, 3.98, 8.118], [9.515, 6.226, 10.269], [4.574, 11.038, 7.23], [8.302, 0.056, 3.35], [1.621, 1.023, 8.25], [5.557, 10.38, 4.185], [1.326, 8.355, 7.546]]}}, "structure_relaxed_by_dft": {"cubic_cell_side_angstrom": 11.082, "positions_angstrom": {"O": [[2.328, 7.188, 3.785], [6.28, 4.14, 3.188], [4.707, 9.562, 8.643], [9.096, 9.885, 6.733], [4.698, 2.408, 1.12], [3.008, 7.398, 6.717], [0.688, 9.406, 2.934], [0.349, 3.665, 2.949], [0.984, 9.158, 0.364], [7.534, 2.461, 0.638], [7.486, 8.051, 6.442], [11.011, 9.041, 8.878], [9.604, 6.582, 8.295], [3.14, 5.021, 9.75], [2.155, 2.842, 0.741], [3.759, 2.398, 3.814], [7.417, 9.844, 4.476], [10.17, 4.681, 6.52], [2.042, 6.732, 1.106], [0.239, 0.262, 7.04], [7.841, 0.084, 10.018], [2.985, 0.824, 6.737], [5.01, 6.168, 8.165], [4.892, 9.605, 5.825], [9.339, 7.802, 0.214], [9.921, 2.692, 0.013], [9.571, 0.778, 5.122], [3.201, 4.899, 2.835], [0.117, 5.262, 10.979], [5.693, 4.325, 9.927], [6.348, 8.431, 1.034], [8.935, 4.668, 1.534], [3.957, 1.244, 10.195], [1.898, 10.652, 9.478], [7.466, 4.597, 6.775], [8.386, 4.606, 10.087], [3.819, 9.073, 0.56], [4.412, 7.032, 2.175], [6.549, 0.018, 7.563], [9.588, 8.57, 4.561], [8.934, 1.168, 7.779], [3.748, 9.571, 3.401], [9.549, 1.266, 2.481], [1.61, 9.195, 5.537], [7.566, 8.462, 9.2], [1.233, 1.678, 4.567], [3.194, 3.975, 6.553], [4.979, 6.589, 5.073], [8.937, 3.379, 4.63], [10.589, 0.037, 10.547], [2.788, 0.461, 1.434], [0.93, 5.559, 8.307], [2.265, 7.865, 9.288], [10.797, 6.833, 2.835], [6.84, 2.245, 8.911], [0.185, 7.092, 6.29], [4.83, 6.804, 10.664], [1.149, 2.687, 8.918], [8.302, 5.825, 4.767], [8.484, 10.288, 1.391], [6.395, 0.736, 3.252]], "Si": [[4.882, 7.849, 0.815], [2.868, 6.408, 2.424], [7.526, 0.846, 8.55], [4.705, 5.526, 9.645], [8.742, 4.57, 5.743], [8.612, 3.664, 0.298], [8.374, 9.031, 5.473], [0.549, 9.979, 10.076], [3.295, 1.707, 0.535], [9.773, 0.327, 6.673], [10.762, 5.953, 7.352]], "Sn": [[1.638, 6.291, 10.216], [2.357, 9.698, 1.882], [7.84, 9.1, 11.023], [5.483, 2.378, 2.91], [10.49, 2.22, 3.964], [0.35, 7.933, 4.379], [3.534, 8.369, 5.055], [9.122, 0.89, 0.488]], "Zn": [[2.21, 3.152, 2.786], [1.487, 0.024, 5.517], [3.9, 5.666, 6.512], [10.645, 8.318, 1.541], [7.217, 4.136, 8.601], [5.744, 2.43, 10.498], [3.967, 7.863, 8.378], [4.953, 5.385, 3.607], [6.435, 9.136, 7.761], [0.646, 3.178, 10.642], [10.87, 5.18, 1.917], [6.737, 6.372, 5.926], [3.717, 10.351, 10.071], [2.959, 2.394, 5.557], [9.268, 8.51, 8.283], [8.112, 4.749, 3.185], [2.179, 3.976, 8.115], [9.465, 6.202, 10.231], [4.577, 11.017, 7.221], [8.31, 0.013, 3.328], [1.635, 1.03, 8.241], [5.528, 10.348, 4.139], [1.307, 8.343, 7.515]]}}, "run_times": ["r²SCAN response to a field in our DFT code, 4 runs (100 to 103 atoms): 28 to 36 s each on one H100."]}